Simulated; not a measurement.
{"material": "amorphous SiO₂/largely crystalline HfO₂ with an oxide layer of 75% Y and 25% P", "family": "dipole layers between amorphous silica and largely crystalline hafnia", "design": {"dopant": "P", "codopant": "Y", "share": 75}, "added_cations_1e14_per_cm2": {"P": 1.81, "Y": 5.44}, "method": "Learned potentials made this structure. NEP89 quenched the two films, and PET-MAD relaxed them, and then, with every mass set to 25 u, melted the middle of the stack at 5000 K, held it at 3200 K for 4.5 ps, cooled it to 1400 K in 9 ps and then to 100 K, and relaxed it. r²SCAN at 500 eV (PAW, Γ point, dipole correction) then relaxed it for up to 12 steps, towards 0.12 eV/Å. Atoms tagged 0 stayed where the potentials put them, and those tagged 2 moved as one body. The undoped stacks' and crystalline oxides' values were calculated beforehand in the DFT code, with the same PAW files. A threshold shift is the vacuum step of a blank, which is the same stack with a layer of HfO₂, less this stack's. In trials with P alone, no chain of bonds joined the silica to the hafnia in 3 of 16 cells. The shift of such a cell is that of two separate faces with the oxide between them, and not of a bonded gate stack.", "check_against_measurements": "This method missed its check: for six elements, differences between mean shifts were 0.32 V off, where 0.25 was allowed and predicting no change gives 0.44. That supports a large change's direction, and not its size. The other quantities are unchecked. No measured shift was compared for P. Measured with Y alone, in other stacks: −0.14 V for 0.1 nm of its oxide, and −0.22 V for 0.7 nm (Zheng et al., IEEE Transactions on Electron Devices, 2022).", "limits": "There is no silicon channel, gate metal or fixed charge, and the layer was put at the interface by hand. The potentials have no explicit long-range electrostatics. PET-MAD's energies favour large dipoles more than r²SCAN's do, so it probably exaggerates differences between layers. The slab's free faces can set its gap. The melt's height is fixed by an assumed volume for each oxide, which the added thickness mostly repeats.", "note": "This is one small glass. Its step scatters from glass to glass by 0.6 to 1.2 V, depending on the layer, so only the mean of many is a prediction. A state's shares are as the DFT code divides it among the atoms, and another division would give other shares.", "zero_of_the_shifts": "The blank only adds HfO₂ to HfO₂, which should shift nothing, yet its vacuum step lies 0.26 ± 0.05 V from that of the stack with no layer, for an unknown cause. So the zero of these shifts is unsure by about that much, and those from the blank were mostly more negative than the measured ones.", "threshold_shift_of_all_cells_V": {"mean": -0.339, "standard_error": 0.076, "cells": 128, "mean_from_the_stack_with_no_layer": -0.074}, "r2SCAN": {"vacuum_step_hafnia_less_silica_eV": -1.308, "slab_gap_eV": 4.212, "highest_filled_state_shares": {"O": 0.95, "Si": 0.01, "Hf": 0.02, "Y": 0.02, "P": 0.0}, "lowest_empty_state_shares": {"O": 0.39, "Si": 0.0, "Hf": 0.61, "Y": 0.0, "P": 0.0}, "threshold_shift_V": -0.237, "largest_force_left_eV_per_angstrom": 0.072, "dopants": {"P": {"effective_coordination_number": 3.96, "oxygen_bond_angstrom": 1.536, "share_of_its_oxygens_on_Si": 0.38, "share_of_its_oxygens_on_Hf": 0.12}, "Y": {"effective_coordination_number": 5.24, "oxygen_bond_angstrom": 2.28, "share_of_its_oxygens_on_Si": 0.38, "share_of_its_oxygens_on_Hf": 0.54}}, "Si_O_Si_bridges": 42, "oxygens_on_one_Si": 12, "O_O_bonds": 0}, "structure_from_the_learned_potentials": {"cell_angstrom": [10.5, 10.5, 30.0], "elements": "O Si Si Si O O O Si O O O O O O O Si O O Si Si O O Si O O Si O O Si O Si O Si O Si O O O Si O O O O O Si Si O O O Si O O O O Si O O Si O O O O O Si O Si O Si Si Si O O O O O Hf O Hf O O Hf Hf Hf Hf Hf O O O Hf O O O O Hf O Hf O O O O O O O O O O O O O Hf O Hf Hf O Hf Hf O O O O Hf Hf O O O Hf O O Hf O Hf Hf Hf O O O Hf O O O O Hf O O O O Y Y O O O Y Y O Y O O O O P Y O P O O O", "tags": "1110101001101010110001001000111010000111111011110110101010000101001110101111211111112121212222212212122212221221222111112111222111222211221221211111111111111111111111", "positions_angstrom": [[1.836, 10.121, 12.555], [6.802, 9.126, 10.745], [2.042, 10.313, 11.008], [6.634, 8.382, 7.706], [2.344, 5.691, 12.302], [3.826, 2.789, 9.021], [6.946, 0.059, 11.439], [9.465, 2.589, 8.474], [0.504, 2.255, 8.01], [7.207, 4.878, 13.937], [1.814, 8.896, 10.064], [0.215, 10.23, 7.967], [7.908, 9.976, 13.948], [9.564, 5.928, 6.286], [3.382, 0.991, 11.016], [0.152, 10.073, 6.332], [8.007, 3.423, 11.882], [4.335, 5.444, 14.1], [8.408, 1.641, 6.037], [4.251, 2.934, 7.481], [5.741, 6.997, 7.708], [1.598, 7.504, 16.952], [5.97, 5.375, 7.629], [7.142, 5.053, 6.565], [5.361, 9.922, 19.63], [5.689, 0.572, 6.299], [8.088, 7.968, 7.163], [10.138, 7.206, 8.597], [9.311, 2.505, 11.676], [1.629, 6.19, 9.84], [5.48, 4.708, 10.435], [8.391, 1.663, 7.672], [3.559, 2.558, 10.573], [6.766, 9.087, 9.148], [2.854, 0.858, 6.345], [1.548, 0.157, 5.672], [4.211, 0.313, 5.629], [1.08, 0.836, 10.179], [0.766, 7.575, 9.845], [2.317, 7.06, 14.708], [5.365, 8.576, 11.294], [9.004, 1.121, 12.41], [2.342, 3.646, 10.782], [4.683, 4.481, 7.182], [9.108, 7.341, 12.006], [8.454, 8.684, 14.703], [8.928, 5.752, 11.944], [9.44, 2.408, 10.075], [3.076, 2.492, 6.42], [2.898, 7.942, 16.031], [9.076, 7.599, 13.622], [6.43, 4.784, 9.064], [10.464, 7.706, 11.249], [9.149, 4.119, 8.077], [7.648, 4.894, 12.404], [2.651, 0.53, 7.955], [3.691, 7.711, 12.727], [9.586, 7.378, 7.063], [9.504, 0.503, 5.638], [8.792, 3.213, 5.638], [6.974, 1.133, 5.448], [4.947, 3.277, 11.193], [6.045, 9.573, 6.793], [3.18, 6.36, 13.494], [5.433, 1.809, 7.335], [8.686, 4.574, 6.583], [6.53, 1.695, 13.52], [7.513, 0.637, 12.872], [2.578, 5.267, 10.762], [1.196, 0.878, 8.589], [7.288, 8.193, 15.716], [10.424, 8.464, 6.166], [8.478, 2.642, 20.724], [2.796, 2.434, 17.852], [1.308, 2.336, 20.956], [8.419, 6.407, 18.696], [10.168, 1.17, 22.737], [3.131, 2.811, 20.056], [6.989, 7.9, 18.61], [5.793, 4.073, 16.107], [5.027, 2.661, 17.221], [10.448, 3.711, 20.371], [10.043, 8.951, 20.466], [6.674, 8.72, 20.446], [6.668, 4.949, 24.125], [4.716, 3.726, 18.931], [4.919, 8.901, 24.49], [4.901, 2.413, 20.986], [4.92, 7.533, 23.019], [6.06, 7.608, 13.526], [3.164, 3.698, 22.539], [6.668, 6.417, 22.731], [10.171, 3.698, 22.542], [10.168, 4.947, 24.128], [3.166, 1.169, 22.734], [8.59, 1.197, 19.148], [4.915, 3.652, 24.49], [1.421, 8.898, 24.491], [10.025, 5.533, 19.655], [10.167, 6.417, 22.735], [4.882, 7.794, 20.936], [1.42, 3.651, 24.502], [1.417, 0.84, 24.552], [8.418, 0.844, 24.551], [2.958, 8.877, 18.599], [8.414, 6.096, 24.549], [6.675, 3.696, 22.542], [4.919, 0.842, 24.544], [4.131, 2.118, 15.38], [4.918, 2.283, 23.018], [6.675, 8.946, 22.536], [0.947, 2.873, 17.067], [1.417, 7.532, 23.016], [1.417, 6.094, 24.549], [8.419, 7.534, 23.017], [10.182, 9.656, 17.35], [6.861, 2.204, 18.557], [1.879, 4.457, 19.794], [8.382, 10.476, 17.476], [2.845, 9.573, 15.822], [10.168, 10.194, 24.122], [3.561, 9.32, 20.409], [8.712, 6.024, 16.808], [10.017, 7.999, 18.604], [3.17, 6.418, 22.735], [6.67, 10.198, 24.121], [10.17, 8.947, 22.535], [10.399, 0.015, 19.289], [6.473, 3.446, 20.139], [8.49, 7.634, 20.853], [1.417, 2.285, 23.026], [8.42, 2.287, 23.024], [3.167, 10.194, 24.121], [8.423, 3.652, 24.5], [0.969, 4.82, 17.074], [1.025, 0.631, 16.995], [3.167, 4.947, 24.126], [6.672, 1.169, 22.731], [8.158, 10.205, 20.421], [4.92, 6.094, 24.552], [8.421, 8.901, 24.492], [2.903, 0.225, 17.74], [3.167, 8.946, 22.534], [9.821, 8.768, 15.601], [10.088, 2.672, 18.572], [0.511, 2.5, 15.07], [6.085, 9.28, 17.209], [3.09, 0.545, 14.085], [4.101, 5.531, 10.211], [4.822, 0.566, 17.282], [7.949, 8.139, 11.259], [0.117, 6.272, 15.638], [1.424, 6.447, 18.942], [3.006, 0.704, 19.76], [6.179, 6.208, 15.371], [1.39, 7.988, 20.752], [4.467, 7.591, 16.364], [0.794, 4.764, 14.176], [2.374, 2.773, 13.464], [0.982, 3.304, 13.799], [5.267, 3.352, 14.012], [7.158, 5.145, 19.526], [5.039, 8.452, 12.824], [6.348, 5.407, 11.577], [4.797, 9.812, 13.453], [0.095, 3.074, 12.521]]}, "structure_after_r2SCAN": {"cell_angstrom": [10.5, 10.5, 30.0], "elements": "O Si Si Si O O O Si O O O O O O O Si O O Si Si O O Si O O Si O O Si O Si O Si O Si O O O Si O O O O O Si Si O O O Si O O O O Si O O Si O O O O O Si O Si O Si Si Si O O O O O Hf O Hf O O Hf Hf Hf Hf Hf O O O Hf O O O O Hf O Hf O O O O O O O O O O O O O Hf O Hf Hf O Hf Hf O O O O Hf Hf O O O Hf O O Hf O Hf Hf Hf O O O Hf O O O O Hf O O O O Y Y O O O Y Y O Y O O O O P Y O P O O O", "tags": "1110101001101010110001001000111010000111111011110110101010000101001110101111211111112121212222212212122212221221222111112111222111222211221221211111111111111111111111", "positions_angstrom": [[1.854, 10.004, 12.497], [6.804, 9.048, 10.744], [2.051, 10.236, 10.956], [6.634, 8.382, 7.706], [2.316, 5.554, 12.274], [3.826, 2.789, 9.021], [6.959, -0.046, 11.481], [9.465, 2.589, 8.474], [0.504, 2.255, 8.01], [7.234, 4.751, 13.908], [1.805, 8.828, 10.019], [0.215, 10.23, 7.967], [7.993, 9.816, 13.93], [9.564, 5.928, 6.286], [3.392, 0.887, 10.929], [0.152, 10.073, 6.332], [7.931, 3.29, 11.845], [4.346, 5.282, 14.047], [8.408, 1.641, 6.037], [4.251, 2.934, 7.481], [5.741, 6.997, 7.708], [1.56, 7.202, 16.896], [5.97, 5.375, 7.629], [7.142, 5.053, 6.565], [5.25, 9.58, 19.481], [5.689, 0.572, 6.299], [8.088, 7.968, 7.163], [10.138, 7.206, 8.597], [9.271, 2.414, 11.657], [1.61, 6.106, 9.812], [5.457, 4.631, 10.423], [8.391, 1.663, 7.672], [3.547, 2.474, 10.557], [6.766, 9.087, 9.148], [2.854, 0.858, 6.345], [1.548, 0.157, 5.672], [4.211, 0.313, 5.629], [1.07, 0.781, 10.176], [0.768, 7.506, 9.837], [2.308, 6.876, 14.652], [5.366, 8.486, 11.28], [9.027, 1.024, 12.401], [2.31, 3.54, 10.751], [4.683, 4.481, 7.182], [9.091, 7.202, 11.945], [8.444, 8.479, 14.661], [8.894, 5.615, 11.826], [9.425, 2.353, 10.06], [3.076, 2.492, 6.42], [2.85, 7.713, 16.002], [9.018, 7.391, 13.567], [6.43, 4.784, 9.064], [10.473, 7.597, 11.25], [9.149, 4.119, 8.077], [7.624, 4.778, 12.361], [2.651, 0.53, 7.955], [3.697, 7.553, 12.674], [9.586, 7.378, 7.063], [9.504, 0.503, 5.638], [8.792, 3.213, 5.638], [6.974, 1.133, 5.448], [4.933, 3.188, 11.188], [6.045, 9.573, 6.793], [3.187, 6.202, 13.448], [5.433, 1.809, 7.335], [8.686, 4.574, 6.583], [6.595, 1.536, 13.606], [7.564, 0.504, 12.904], [2.545, 5.162, 10.728], [1.196, 0.878, 8.589], [7.274, 8.015, 15.672], [10.424, 8.464, 6.166], [8.365, 2.329, 20.658], [2.68, 2.19, 17.803], [1.196, 2.031, 20.863], [8.329, 6.114, 18.627], [10.05, 0.851, 22.644], [3.033, 2.535, 20.004], [6.903, 7.599, 18.503], [5.778, 3.869, 16.073], [4.972, 2.449, 17.152], [10.342, 3.421, 20.294], [9.915, 8.652, 20.38], [6.552, 8.392, 20.34], [6.55, 4.63, 24.032], [4.627, 3.472, 18.873], [4.801, 8.582, 24.397], [4.802, 2.116, 20.901], [4.801, 7.214, 22.926], [6.052, 7.484, 13.501], [3.046, 3.379, 22.446], [6.55, 6.097, 22.638], [10.053, 3.379, 22.45], [10.049, 4.628, 24.035], [3.048, 0.85, 22.641], [8.487, 0.916, 19.077], [4.797, 3.332, 24.397], [1.302, 8.578, 24.398], [9.931, 5.245, 19.583], [10.049, 6.098, 22.642], [4.758, 7.489, 20.843], [1.302, 3.332, 24.409], [1.299, 0.521, 24.459], [8.3, 0.525, 24.458], [2.786, 8.648, 18.522], [8.296, 5.776, 24.456], [6.557, 3.377, 22.449], [4.801, 0.523, 24.451], [4.075, 1.968, 15.311], [4.8, 1.964, 22.926], [6.557, 8.627, 22.443], [0.84, 2.618, 17.009], [1.299, 7.213, 22.924], [1.299, 5.775, 24.456], [8.3, 7.215, 22.924], [10.122, 9.398, 17.301], [6.772, 1.93, 18.48], [1.77, 4.178, 19.759], [8.319, 10.213, 17.394], [2.752, 9.341, 15.798], [10.05, 9.875, 24.03], [3.435, 9.02, 20.319], [8.617, 5.77, 16.731], [9.922, 7.714, 18.522], [3.052, 6.099, 22.642], [6.552, 9.878, 24.028], [10.052, 8.628, 22.442], [10.298, -0.265, 19.237], [6.376, 3.162, 20.075], [8.372, 7.32, 20.76], [1.299, 1.966, 22.933], [8.302, 1.968, 22.931], [3.049, 9.875, 24.028], [8.305, 3.333, 24.408], [0.843, 4.559, 17.055], [0.937, 0.393, 16.932], [3.049, 4.627, 24.033], [6.554, 0.849, 22.639], [8.035, 9.882, 20.306], [4.802, 5.775, 24.459], [8.303, 8.582, 24.4], [2.825, 0.001, 17.687], [3.049, 8.627, 22.441], [9.822, 8.5, 15.553], [9.974, 2.392, 18.502], [0.464, 2.293, 14.993], [6.035, 9.08, 17.157], [3.007, 0.356, 14.102], [4.072, 5.439, 10.196], [4.732, 0.35, 17.197], [7.95, 8.031, 11.203], [0.053, 6.039, 15.601], [1.328, 6.156, 18.88], [2.944, 0.432, 19.711], [6.174, 6.029, 15.347], [1.282, 7.691, 20.675], [4.424, 7.399, 16.329], [0.848, 4.576, 14.181], [2.318, 2.554, 13.378], [0.96, 3.126, 13.751], [5.287, 3.181, 13.977], [7.072, 4.856, 19.477], [5.028, 8.321, 12.804], [6.304, 5.314, 11.586], [4.748, 9.664, 13.456], [0.038, 3.024, 12.486]]}, "run_times": ["melt and quench of 2 cells with the learned potential PET-MAD, 64 runs (166 atoms): 2,109 to 5,119 s each on 4 vCPUs (AMD EPYC, Intel Xeon).", "r²SCAN relaxation, 128 runs (166 atoms): 110 to 1,414 s each on 16 vCPUs (AMD EPYC, Intel Xeon).", "HSE06 single point, 4 runs (166 atoms): 738 to 1,141 s each on 16 vCPUs (Intel Xeon)."]}